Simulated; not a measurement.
{"formula": "BaSe", "space_group": "Fm-3m", "property": "relaxed structure and ground state", "method": {"name": "r²SCAN-L", "program": "VASP 6.6.1", "in_general": "The crystal is relaxed with density functional theory in VASP, a plane-wave PAW code, using r²SCAN-L, a meta-GGA functional that takes the density's Laplacian in place of the orbitals' kinetic energy, with spin. DFT starts from a learned potential's guess (PET-MAD or PET-OMat) where that lies near the starting structure, and from the starting structure too where the guess goes far. A few collinear magnetic orders are tried wherever a moment survives, and the relaxation keeps the starting symmetry unless such an order lowers it. All this is at 0 K, for perfectly ordered crystals, without zero-point energy, spin–orbit coupling, a Hubbard U or long-range dispersion forces. VASP gives the energies, forces and stresses, and our own optimiser moves the atoms and the cell, with the stress corrected for the finite cutoff. With moments it converges badly in VASP at these settings. In our tests on 16 small magnets a tenth of its runs failed, and only four crystals had a result after four or more hours on 16 CPUs. Four elements that it doesn't take here converged in it to energies that seem too low by over 0.1 eV per atom, and a compound could do the same.", "caveats": ["In our tests this functional took one or more elements, which it isn't run on, to energies that seem too low by over 0.1 eV per atom. A compound could do the same."]}, "structure": {"cell": {"a": 6.622}, "sites": [["Ba", "4a", 0, 0, 0], ["Se", "4b", 0.5, 0.5, 0.5]], "relaxed_in": "r²SCAN-L", "starting_structure": "a measured one from the Crystallography Open Database", "before_relaxation": {"space_group": "Fm-3m", "cell": {"a": 6.6}, "sites": [["Ba", "4a", 0, 0, 0], ["Se", "4b", 0.5, 0.5, 0.5]]}}, "values": {"volume_Å3_per_atom": 36.29, "density_g_per_cm3": 4.95, "formation_energy_eV_per_atom": -2.298, "band_gap_eV": 2.24, "least_direct_gap_eV": 2.45, "magnetic_order": "none"}, "measured": ["Measured at an unlisted temperature: a = 6.600 Å (Wyckoff, Crystal Structures, volume 1, 1963; COD 9008601). The relaxed volume is 1.0% larger."], "notes_on_the_results": {"notes": ["Relaxed BaSe: space group Fm-3m, 2 atoms in the primitive cell, 36.29 Å³ per atom, 4.95 g/cm³", "Neighbours: Ba has 6 Se at 3.31 Å [BaSe₆ octahedron]. Se has 6 Ba at 3.31 Å.", "Formation energy: −2.298 eV per atom, from bcc Ba (space group Im-3m) and trigonal Se (space group P3_121).", "Magnetism: no moments survive from a start with parallel spins.", "Band gap (r²SCAN-L): 2.24 eV, indirect, from Γ to X. The least direct gap is 2.45 eV, at X."]}, "run_times": {"this_calculation": ["VASP, r²SCAN-L single point (2 atoms, 4×4×4 k-mesh, spin-polarised, light settings): 36 s on 4 vCPUs (Intel Xeon).", "The learned potential PET-OMat, finite-difference Hessian to precondition DFT's relaxation, 2 runs (2 atoms): 9 to 11 s each on 4 vCPUs (AMD EPYC).", "VASP, r²SCAN-L relaxation, 2 runs (2 atoms, 3 steps): 85 s (7×7×7 k-mesh) and 3.4 min (4×4×4 k-mesh) on 4 vCPUs.", "VASP, r²SCAN-L single point with band energies (2 atoms, 5×5×5 k-mesh, bands at 66 k-points): 71 s on 4 vCPUs (Intel Xeon).", "Together these used 28 vCPU-minutes."]}}